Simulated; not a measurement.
{"formula": "BaSrAg2Te2F2", "space_group": "P4mm", "property": "point defect", "of": {"defect": "La on Ba's site"}, "method": {"name": "r²SCAN supercell at one k-point, searched from several starting structures in PBEsol, corrected for its size, and set against HSE06's band edges", "program": "VASP 6.6.1, with our DFT code for the band edges and the permittivity, and pydefect 0.10.1 for the correction"}, "notes": ["Charges from +1 to −1 were calculated, in a supercell of 48 atoms whose images lie 9.9 Å apart. There, at one mean-value k-point, away from Γ, VASP relaxed ten defect structures with PBEsol, and then, with r²SCAN, the best at each charge that the defect held. A relaxation stops, often at its first step in the second functional, once it is predicted to gain under 4 meV more in the first or 8 meV in the second, and that gain is counted. One that runs out of steps may have up to 50 meV left. The size correction (after Kumagai and Oba) uses a static permittivity of 13.2 to 13.9 by axis.", "Only the nearest neighbours are listed, so longer bonds may be left out.", "The remaining notes are on the crystal's structure and ground state.", "r²SCAN puts Cu's and Ag's filled d levels too high, so such a compound's gap is typically 0.6 to 1.1 eV too narrow, and can close.", "With spin–orbit coupling a gap in r²SCAN is usually too narrow, so it needn't be nearer the real one than the gap without."], "caution": "Some of these results are doubtful; see the notes after them.", "values": {"host_band_gap_eV": 2.29, "stable_charges": [1, 0], "further_charges_may_be_stable": true, "transition_levels": [{"charges": "+1/0", "above_valence_band_eV": null, "below_conduction_band_eV": null}], "formation_energy_with_fermi_level_at_valence_band_top_eV": {"+1": -0.5, "0": null, "-1": 3.9}, "formation_energy_with_fermi_level_in_mid_gap_eV": 0.64, "growth_for_these_energies": {"favours_the_defect": "most", "chemical_potentials_from_elements_at_0_K_eV": {"La": -4.41, "Ba": -3.84}, "in_equilibrium_with": ["the phases into which the crystal would decompose, in its place", "elemental Ag", "solid BaAgTeF from the Materials Project", "solid SrAgTeF from the Materials Project", "solid LaF₃ from the Materials Project", "solid SrTe from the Materials Project", "solid BaAg₂Te₂ from the Materials Project"]}, "unpaired_electrons": {"+1": 0, "0": 1}}, "structure": {"cell": {"a": 4.439, "c": 9.715}, "sites": [["Ag", "2c", 0.5, 0, 0], ["Ba", "1a", 0, 0, 0.3634], ["Sr", "1b", 0.5, 0.5, 0.6436], ["Te", "1a", 0, 0, 0.8091], ["Te", "1b", 0.5, 0.5, 0.1925], ["F", "2c", 0.5, 0, 0.5159]], "relaxed_in": "r²SCAN", "starting_structure": "a calculated one from the Open Quantum Materials Database"}, "ground_state": {"method": "r²SCAN", "program": "our DFT code", "energy_above_hull_meV_per_atom": 7, "magnetic_order": "none"}, "notes_on_the_results": {"notes": ["Aligned by the mean electrostatic potential, HSE06's valence-band top lies 0.32 eV below r²SCAN's, and its conduction-band bottom 0.07 eV above r²SCAN's, whose gap is 1.90 eV with the supercell's settings. These values leave out spin–orbit coupling, which narrows the ground state's gap by 0.20 eV. Unless it is said below, a deep level stays put while those edges move, so its depth changes by that edge's shift.", "It isn't known whether the defect can turn negative.", "At a charge of +1, it has 4 F at 2.42 Å and 4 Te at 3.46 to 3.49 Å, where Ba had 4 F at 2.67 Å and 4 Te at 3.55 Å. At a charge of 0 the defect has the localised electron. 97% of its orbital is on one La. The La's 4 bonds to F, of 2.42 Å, lengthen by 0.12 Å, and its 5 bonds to Te, of 3.46 to 4.30 Å, change by between −0.09 and +0.13 Å.", "At a charge of −1 it or the atoms near it can rearrange, but the best such structure that was found misses being stable by 0.52 eV where it comes nearest: it has 4 F at 2.41 to 2.55 Å and 4 Te at 3.47 to 3.56 Å, where Ba had 4 F at 2.67 Å and 4 Te at 3.55 Å, and one Ag atom has moved 1.1 Å towards the defect's site.", "These energies put the crystal 7 meV per atom above its competing phases of other formulas, which is within the functional's error, so it is taken as level with them, which narrows the chemical potentials' range or fixes them.", "The following capture's numbers are only for information, and aren't settled, since the energy of one of its two charges isn't. At a charge of 0 the defect can capture a hole from the valence-band top, which frees 1.60 eV. The atoms then move, by 3.0 amu^½ Å in mass-weighted distance, and give 0.51 eV to phonons, so the emission peaks at 1.09 eV. Of that relaxation, 0.18 eV is the correction for the cell's size, mostly for the ions' polarisation beyond it. The motion and its forces are only those within the cell. By the forces that set off that motion, the phonons' mean energy is 29 meV, and so the Huang–Rhys factor is 18. That makes the band 0.29 eV wide at half its height in the cold, and 0.40 eV at 300 K. The two states' parabolas cross 0.58 eV up, which is the classical barrier to capture without light. Any error in HSE06's gap passes into these energies.", "At a charge of −1 at least one starting structure didn't settle, or rearranged the whole cell, and is left out. Where La has a partly filled d or f shell, its levels are less sure, since r²SCAN misplaces such a shell.", "At a charge of 0 the electron settles on La, whose empty 4f levels r²SCAN puts too low, so that charge's energy and levels aren't settled.", "These numbers aren't settled, and are only for information. With the Fermi level at the valence-band top, the formation energy came out at 1.10 eV at a charge of 0. A localised carrier's energy is from an orbital of the distorted cell without it, and moves with its band edge from r²SCAN to HSE06. Counted from the valence-band top, the runs put the level (+1/0) at 1.60 eV.", "F₂ is taken as no richer than at 1000 K and 1 bar, and all else is at 0 K. With the Fermi level less than 0.50 eV above the valence-band top its energy is below zero, so it would form until it had pushed the Fermi level back."], "on_the_method": {"known_error": "Twenty donors' levels were 0.15 eV from measured ones on average, but the seven deeper than 0.1 eV were 0.4 off and the worst 1.4; formation energies were 0.5 eV off for Schottky and Frenkel pairs, nearly all in halides, and a like calculation of neutral oxygen vacancies was 0.8 eV off."}}, "run_times": {"this_property": ["Our DFT code, r²SCAN single point (8 atoms, 75 k-points): 8 s on 4 vCPUs (AMD EPYC).", "Our DFT code, HSE06 single point with band energies (8 atoms, 75 k-points, bands at 1 k-point): 39 s on 16 vCPUs (AMD EPYC).", "Our DFT code, r²SCAN single point with band energies (8 atoms, 147 k-points, bands at 4 k-points): 11 s on 4 vCPUs (AMD EPYC).", "Our DFT code, r²SCAN DFPT Γ-point phonons, permittivity and Born charges with their ground state (8 atoms, 72 k-points, 200-point k-mesh for the density and further k-points of its own for the field's response): 34 s on 16 vCPUs (AMD EPYC).", "pydefect, finite-size charge corrections, 15 runs: 2 to 4 s each on 4 vCPUs (AMD EPYC), summing to 41 s.", "Its runs, timed or not, include those on the perfect crystal, and any on an element, but not those behind its hull of competing phases."]}}